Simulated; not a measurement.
{"formula": "Ni14CuSi", "space_group": "Amm2", "property": "magnetic ground state among collinear orders", "method": {"name": "r²SCAN", "program": "dft", "known_error": "On metals of V to Ni other than oxides and halides in our tests, it told rightly whether a magnet has a net moment or is an antiferromagnet in 82 of 96, made strong magnets' net moments 14% too large on average, and gave moments to 13 of 22 that have no magnetic order. Its competing phases and elements may have used any of our builds. Put on one zero, their energies agreed within 0.13 meV per atom in nine of ten, but about one magnetic run in fifty ended in another state."}, "notes": ["The moments are spins alone, and a site's is that within a sphere whose radius is about 0.4 of its atom's shortest bond.", "A label such as Ni1 counts that element's sites, in the structure's order.", "Moments that are too large can reverse the polarisation's sign, as they do in iron.", "In our tests r²SCAN made most magnetic metals' net moments too large, a few by over half. A weak moment can be several times too large, and even a large one may not be real."], "caution": "Some of these results are doubtful; see the notes after them.", "structure": {"cell": {"a": 8.059, "b": 4.938, "c": 8.501}, "sites": [["Ni", "2a", 0, 0, 0], ["Ni", "2a", 0, 0, 0.5005], ["Ni", "4c", 0.2463, 0, 0.1674], ["Ni", "4c", 0.2523, 0, 0.6687], ["Ni", "4d", 0, 0.249, 0.7504], ["Ni", "4e", 0.5, 0.2487, 0.0843], ["Ni", "8f", 0.2512, 0.2479, 0.9174], ["Cu", "2b", 0.5, 0, 0.334], ["Si", "2b", 0.5, 0, 0.8358]], "relaxed_in": "r²SCAN", "starting_structure": "a calculated one from the Alexandria database"}, "values": {"magnetic_order": "ferromagnetic", "kind_of_order_is_decided_in_this_method": true, "net_moment_μB_per_formula_unit": 8.55, "magnetisation_T": 0.59, "site_moments_μB": {"Ni1": 0.8, "Ni2": 0.79, "Ni3": 0.77, "Ni4": 0.69, "Ni5": 0.78, "Ni6": 0.41, "Ni7": 0.63}, "spin_polarisation_at_fermi_level_percent": -69, "list_of_orders": [{"order": "parallel spins", "energy_meV_per_magnetic_atom": 0}, {"order": "spins opposed in all of the Ni4–Ni4 pairs at 3.99 Å (0.7 μB on only 6/7 of the Ni)", "energy_meV_per_magnetic_atom": 6.2}, {"order": "no moments", "energy_meV_per_magnetic_atom": 71}]}, "ground_state": {"method": "r²SCAN", "program": "dft", "energy_above_hull_meV_per_atom": 48}, "notes_on_the_results": {"notes": ["By their coarse meshes of k-points, the list's energies can be several meV off.", "The polarisation is averaged over about 0.1 eV, and is negative since it favours the minority spin.", "This is the lowest state found from 14 collinear starts. The list's distances and energies, per Ni, are from rougher runs with fewer k-points, on the structure relaxed from parallel spins. With the two compared states relaxed and with the full k-points, the best other state lies 6.3 meV per Ni higher."]}}